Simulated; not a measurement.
{"formula": "WTe2", "space_group": "P-6m2", "property": "quasiparticle band gap", "method": {"name": "G₀W₀ from r²SCAN, without phonons or spin–orbit coupling, but for the values that name the coupling", "program": "dft", "known_error": "In our tests on nine chalcogenides, nitrides and silicides of early transition metals, G₀W₀ from r²SCAN missed the measured gap by 0.15 eV on average, and was usually too wide."}, "notes": ["For the gap with spin–orbit coupling, each band edge is moved as the coupling moves it in r²SCAN.", "The DFT code gives the quasiparticle levels, and our own scripts extrapolate them in plane waves and k-points and interpolate them onto a denser mesh of k-points.", "Coordinates of k are in the reciprocal axes of the conventional cell."], "caution": "The crystal's structure or ground state is in some doubt; see the notes after the results.", "structure": {"cell": {"a": 3.538, "c": 22.061}, "sites": [["W", "1a", 0, 0, 0], ["W", "2h", "1/3", "2/3", 0.3222], ["Te", "2g", 0, 0, 0.2406], ["Te", "2g", 0, 0, 0.4038], ["Te", "2h", "1/3", "2/3", 0.0816]], "relaxed_in": "r²SCAN+rVV10", "starting_structure": "a calculated one from the Alexandria database"}, "values": {"band_gap_eV": 1.26, "gap_type": "indirect", "valence_top_at": "H", "conduction_bottom_at": "near k = (0.2, 0.19, 0)", "least_direct_gap_eV": 1.34, "least_direct_gap_at": "H", "numerical_error_eV": 0.06, "quasiparticle_weight_at_valence_top": 0.74, "quasiparticle_weight_at_conduction_bottom": 0.76, "gap_between_the_same_states_in_r²SCAN_eV": 1.04, "gap_between_the_same_states_with_bare_exchange_eV": 4.7, "band_gap_with_spin_orbit_eV": 1.0, "gap_type_with_spin_orbit": "indirect, but nearly direct", "least_direct_gap_with_spin_orbit_eV": 1.06}, "measured": ["Measured on WTe2 (1T'): band gap 0.06 eV (monolayer, film, epitaxial, approximate, spin-orbit gap, STS and ARPES).", "Measured on WTe2 (1T', 6-layer polytype): band gap 0.06 eV (quantum spin Hall monolayer on bilayer graphene/6H-SiC, ARPES).", "Measured on WTe2 (1T', 6-layer polytype): band gap 0.06 eV (quantum spin Hall monolayer on bilayer graphene/6H-SiC, scanning tunneling spectroscopy)."], "ground_state": {"method": "r²SCAN+rVV10", "program": "dft", "energy_above_hull_meV_per_atom": 42, "band_gap_eV": 1.02, "band_gap_with_spin_orbit_eV": 0.77, "magnetic_order": "none"}, "notes_on_the_results": {"notes": ["G₀W₀ starts from r²SCAN without rVV10, whose gap on this structure is 1.04 eV.", "On 96 k-points, with the screening and the empty bands cut off at 100 eV, G₀W₀'s gap is an unconverged 1.20 eV. Extrapolating the mesh, from 36 and 96 points, changes that by +0.01 eV. Extrapolating the basis, by runs with harder PAW files and cutoffs of up to 260 eV on a coarser mesh, and by a remainder that is fitted to higher cutoffs in small cells, changes it by +0.05 eV. An edge lies between the mesh's points, where the correction is interpolated. The numerical error is about ±0.06 eV, mostly from the basis.", "The remaining notes are on the crystal's structure and ground state.", "The crystal lies 42 meV per atom above another structure of this formula, one from the Materials Project in space group Pmn2_1."]}, "run_times": {"this_property": ["G₀W₀@r²SCAN quasiparticle energies with their ground state, 4 runs (9 atoms): from 32 s (9 k-points, 612 bands, 100 eV screening cutoff) to 2.9 min (9 k-points, 1,241 bands, 165 eV screening cutoff) on 4 vCPUs (Intel Xeon), summing to 6.4 min.", "G₀W₀@r²SCAN quasiparticle energies with their ground state, 2 runs (9 atoms): 1.9 min (96 k-points, 612 bands, 100 eV screening cutoff) and 3.8 min (9 k-points, 2,366 bands, 260 eV screening cutoff) on 16 vCPUs (Intel Xeon).", "r²SCAN+rVV10 single point with band energies, 2 runs (9 atoms, 49 k-points): 13 s (bands at 13 k-points) and 16 s (bands at 2 k-points) on 4 vCPUs (Intel Xeon).", "r²SCAN single point, 2 runs (9 atoms): 8 s (49 k-points) and 22 s (242 k-points) on 4 vCPUs (AMD EPYC).", "r²SCAN single point with band energies, 3 runs (9 atoms, 49 k-points): from 12 s (bands at 14 k-points) to 23 s (bands at 39 k-points) on 4 vCPUs (AMD EPYC), summing to 49 s.", "r²SCAN+SOC single point with band energies (9 atoms, 49 k-points, with a search for the band edges over many further k-points): 11 s on 16 vCPUs (Intel Xeon).", "r²SCAN single point with band energies (9 atoms, 49 k-points, bands at 4 k-points): 9 s on 4 vCPUs (Intel Xeon).", "Together these used 2.1 vCPU-hours."]}}